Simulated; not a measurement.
{"formula": "Li2O2", "space_group": "C2/m", "property": "surface energy and band edges", "of": {"face": "(2 0 -1)", "termination": "Li, with O at 0.72 Å beneath it as cut"}, "method": {"name": "r²SCAN on a slab, with HSE06 for the band edges that are marked so", "program": "dft", "known_error": "In our tests on ten faces, ionisation energies were on average 0.4 eV off in HSE06 and 0.8 in r²SCAN, and up to 1.1 and 1.7 too low (MgO), and seven faces' affinities 0.3 and 0.4 eV off on average, and up to 0.9 and 1.2; the surface energy is untested."}, "notes": ["The cut breaks 30.1 Li–O (1.97 to 1.98 Å) bonds per nm², for the two new faces together.", "The slab is bare and stoichiometric. A learned potential (PET-OMat) chose its cut and starting positions, from which r²SCAN relaxed it, with its middle held. A reconstruction may have been missed.", "The remaining notes are on the crystal's structure and ground state.", "The gap in r²SCAN is typically 20 to 30% too narrow, by our tests."], "caution": "The crystal's structure or ground state is in some doubt; see the notes after the results.", "values": {"surface_energy_J_per_m2": 0.69, "ionisation_energy_eV": 4.15, "electron_affinity_eV": 0.86, "ionisation_energy_hse06_eV": 5.06, "electron_affinity_hse06_eV": 0.16, "gap_at_face_eV": 3.28, "tensile_surface_stress_averaged_over_directions_N_per_m": 0.7, "outer_atoms_move_out_from_slab_middle_A": {"Li": -0.22}}, "structure": {"cell": {"a": 5.631, "b": 3.473, "c": 3.885, "beta": 112.48}, "sites": [["Li", "4i", 0.2167, 0, 0.2509], ["O", "4i", 0.1133, 0, 0.6837]], "relaxed_in": "r²SCAN", "starting_structure": "a calculated one from the Alexandria database", "slab": {"atoms": 32, "thickness_A": 21.1, "surface_cell": {"a": 3.47, "b": 4.2, "gamma": 65.6}}}, "ground_state": {"method": "r²SCAN", "program": "dft", "energy_above_hull_meV_per_atom": 22, "magnetic_order": "none"}, "notes_on_the_results": {"notes": ["The remaining notes are on the crystal's structure and ground state.", "The crystal lies 22 meV per atom above another structure of this formula, one from the Materials Project in space group P6_3/mmc."]}, "run_times": {"this_property": ["The learned potential PET-OMat, first guess at the structure, which DFT may not use (4 atoms): 8 s on 4 vCPUs (AMD EPYC).", "The learned potential PET-OMat, screening and relaxations of candidate slabs, 3 runs (at most 128 atoms): from 42 s (1 face) to 2.0 min (12 faces) on 16 vCPUs (AMD EPYC), summing to 3.5 min.", "r²SCAN relaxation in a fixed cell (16 atoms, 25 k-points, cell with vacuum, 4 steps): 12 s on 4 vCPUs (AMD EPYC).", "r²SCAN relaxation in a fixed cell, 5 runs (25 k-points, cell with vacuum): from 7 s (24 atoms, 2 steps) to 8 s (24 atoms, 4 steps) on 16 vCPUs (AMD EPYC), summing to 36 s.", "r²SCAN single point, 10 runs: from 6 s (4 atoms, 7×7×7 k-mesh) to 16 s (20 atoms, 42 k-points, cell with vacuum) on 4 vCPUs (AMD EPYC), summing to 1.7 min.", "r²SCAN single point, 2 runs (cell with vacuum): 7 s (32 atoms, 36 k-points) and 10 s (28 atoms, 42 k-points) on 16 vCPUs (AMD EPYC).", "r²SCAN single point with band energies, 3 runs (cell with vacuum): from 11 s (24 atoms, 49 k-points, bands at 43 k-points) to 14 s (32 atoms, 36 k-points, bands at 61 k-points) on 16 vCPUs (AMD EPYC), summing to 38 s.", "r²SCAN single point with band energies, 2 runs (4 atoms, bands at 1 k-point): 5 s (144 k-points) and 5 s (200 k-points) on 4 vCPUs (AMD EPYC).", "HSE06 single point with band energies (4 atoms, 144 k-points, bands at 2 k-points): 6 s on 16 vCPUs (AMD EPYC).", "HSE06 single point, 3 runs (16 k-points, cell with vacuum): from 9 s (16 atoms) to 19 s (24 atoms) on 16 vCPUs (AMD EPYC), summing to 46 s.", "Together these used 1.7 vCPU-hours.", "These runs were for 3 cuts of its faces together."]}}